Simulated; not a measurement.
{"formula": "Ca2Ge", "space_group": "Pnma", "property": "relaxed structure and ground state", "method": {"name": "RPBE", "program": "dft", "in_general": "The crystal is relaxed with density functional theory in a plane-wave PAW code, using RPBE, a GGA functional, with spin. DFT starts from a learned potential's guess (PET-MAD or PET-OMat) where that lies near the starting structure, and from the starting structure too where the guess goes far. A few collinear magnetic orders are tried wherever a moment survives, and the relaxation keeps the starting symmetry unless such an order lowers it. All this is at 0 K, for perfectly ordered crystals, without zero-point energy, spin–orbit coupling, a Hubbard U or long-range dispersion forces.", "caveats": ["This is the usual orthorhombic Ca₂Ge. A hexagonal structure has also been reported, whose bonds are implausible."]}, "values": {"volume_Å3_per_atom": 29.43, "density_g_per_cm3": 2.87, "formation_energy_eV_per_atom": -0.584, "band_gap_eV": 0.39, "least_direct_gap_eV": 0.39, "magnetic_order": "none"}, "structure": {"cell": {"a": 7.809, "b": 4.913, "c": 9.206}, "sites": [["Ca", "4c", 0.0193, 0.25, 0.1751], ["Ca", "4c", 0.1517, 0.25, 0.5743], ["Ge", "4c", 0.2529, 0.25, 0.895]], "relaxed_in": "RPBE", "starting_structure": "a calculated one from the Materials Project", "before_relaxation": {"space_group": "Pnma", "cell": {"a": 7.649, "b": 4.851, "c": 9.014}, "sites": [["Ca", "4c", 0.0182, 0.25, 0.1783], ["Ca", "4c", 0.1544, 0.25, 0.5762], ["Ge", "4c", 0.2535, 0.25, 0.8978]]}}, "notes_on_the_results": {"notes": ["Relaxed Ca₂Ge: space group Pnma, 12 atoms in the primitive cell, 29.43 Å³ per atom, 2.87 g/cm³", "Neighbours: Ca1 has 5 Ge (1 at 3.16, 2 at 3.31 and 2 at 3.65 Å) and 6 Ca at 3.62 to 3.82 Å. Ca2 has 4 Ge (2 at 3.05, 1 at 3.06 and 1 at 3.13 Å) and 8 Ca at 3.62 to 3.82 Å. Ge has 9 Ca at 3.05 to 3.65 Å.", "Formation energy: −0.584 eV per atom, from fcc Ca (space group Fm-3m) and Ge (space group Fd-3m).", "Magnetism: no moments survive from a start with parallel spins.", "Band gap (RPBE): 0.39 eV, direct, at Γ."]}, "run_times": {"this_calculation": ["RPBE single point, 4 runs (12 atoms): from 6 s (32 k-points, light settings) to 15 s (108 k-points) on 4 vCPUs (Intel Xeon), summing to 48 s.", "RPBE relaxation (12 atoms, 60 k-points, 5 steps): 18 s on 4 vCPUs (Intel Xeon).", "RPBE single point with band energies (12 atoms, 72 k-points, bands at 87 k-points): 9 s on 16 vCPUs (AMD EPYC).", "RPBE single point with band energies (12 atoms, 72 k-points, bands at 4 k-points): 12 s on 4 vCPUs (Intel Xeon).", "Together these used 7.6 vCPU-minutes."]}}